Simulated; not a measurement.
{"formula": "Li2CuHfO4", "space_group": "I-4m2", "property": "refractive index and optical absorption", "method": {"name": "r²SCAN by independent particles, moved to HSE06's gap, without excitons, local fields, phonons or spin–orbit coupling", "program": "dft", "known_error": "We have no test on magnets, and in our tests on 54 other crystals with direct gaps over 1.2 eV, it missed the refractive index measured below the gap by 3% on average."}, "notes": ["The onsets share the error of HSE06's gap. In our tests on nine magnetic oxides of copper, HSE06's gap was always wider than the measured one, by 1.4 eV on average.", "The remaining notes are on the crystal's structure and ground state.", "r²SCAN can choose the wrong magnetic order, or give one to a crystal that really has none."], "caution": "Some of these results are doubtful; see the notes after them.", "structure": {"cell": {"a": 4.109, "c": 9.209}, "sites": [["Li", "2a", 0, 0, 0], ["Li", "2c", 0, 0.5, 0.25], ["Cu", "2b", 0, 0, 0.5], ["Hf", "2d", 0, 0.5, 0.75], ["O", "4e", 0, 0, 0.2436], ["O", "4f", 0, 0.5, 0.5202]], "relaxed_in": "r²SCAN", "starting_structure": "a calculated one from the Alexandria database"}, "values": {"refractive_index_at_long_wavelengths": 2.16, "electronic_permittivity": 4.65, "refractive_index_at_589_nm": 2.29, "refractive_index_at_589_nm_by_polarisation": {"across c": 2.45, "along c": 1.94}, "birefringence_at_long_wavelengths": 0.367, "birefringence_at_589_nm": 0.51, "abbe_number": 8.9, "onset_of_direct_absorption_at_1_per_μm_eV": 2.95, "onset_above_band_gap_eV": 0.04, "onset_of_direct_absorption_at_10_per_μm_eV": 3.12, "direct_absorption_at_589_nm_per_μm": 0, "efficiency_of_an_ideal_solar_cell_0.5_μm_thick_by_direct_absorption_percent": 5.1}, "ground_state": {"method": "r²SCAN", "program": "dft", "energy_above_hull_meV_per_atom": 62, "magnetic_order": "antiferromagnetic"}, "notes_on_the_results": {"notes": ["Every transition is moved up by 2.32 eV, which makes the least direct gap 2.94 eV, as in HSE06. The band gap in HSE06 is 2.91 eV, and without phonons nothing is absorbed between the two.", "The transition across r²SCAN's least direct gap is forbidden or nearly so: its Kane energy 2|p|²/m is under 0.01 eV. No transition at that point up to 3.0 eV higher has a mean Kane energy of 1 eV.", "Some polarisation reaches 1 per μm at 2.94 eV, and at 3.43 eV all of them do, a spread of 0.49 eV. By axis, it is first reached at 2.95 eV across c and 3.43 eV along c.", "Up to 10 eV, the mean ε₂, smoothed by 0.1 eV, has peaks of 10 at 3.8 eV, 3.6 at 4.4 eV, 2.4 at 4.9 eV and 0.85 at 6.7 eV.", "Sunlight (AM1.5G) offers 2.4 mA/cm² above the band gap of 2.91 eV, of which a film 500 nm thick on a mirror, with no reflection at its front, absorbs 2.1. With only the radiative loss of a perfect absorber with that gap, a film's efficiency would be 5.1%. That is as uncertain as the absorption near the edge.", "The shift exceeds the gap that it corrects, so the strength of the absorption near the edge is uncertain. Where that absorption is strong, the index is uncertain too, even at long wavelengths. In a magnet one shift for all transitions is crude, and those within an ion's own shell, which colour many such crystals, are missing.", "The order of its spins splits polarisations that the given structure makes alike, so the spread of the onsets is unsure, and the birefringence may owe something to that order.", "The remaining notes are on the crystal's structure and ground state.", "Without a U, the gap in r²SCAN of a compound with moments on an open d shell can be several times too narrow."]}, "run_times": {"this_property": ["HSE06 single point with band energies (16 atoms, 48 k-points, bands at 6 k-points, spin-polarised): 67 s on 16 vCPUs (Intel Xeon).", "r²SCAN single point with independent-particle optics (16 atoms, 240 k-points, 120-point k-mesh for the optics, 124 bands, k·p interpolation between the k-points, spin-polarised): 48 s on 16 vCPUs (Intel Xeon).", "r²SCAN single point with independent-particle optics (16 atoms, 240 k-points, 1 k-point for the optics, 30 empty bands, spin-polarised): 56 s on 16 vCPUs (Intel Xeon).", "Together these used 46 vCPU-minutes."]}}